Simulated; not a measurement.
{"formula": "Sc2ZrTe4", "space_group": "C2/m", "property": "optical response and colour of a metal", "method": {"name": "r²SCAN+rVV10", "program": "dft", "known_error": "In our tests on 21 metals, its reflectance near 633 nm missed the measured one by 4 percentage points in the median, but by 19 to 28 in copper, TiN and AuAl₂, and in an earlier test by 38 in VN."}, "notes": ["The spectrum is that of independent particles, without local fields or spin–orbit coupling. The free electrons' damping isn't calculated, but taken as 0.1 eV. The transitions between bands are smeared by 0.1 eV, and their lifetimes, which would smooth peaks and dips, are left out.", "A reflectance is a flat surface's at normal incidence, and the colour is that of its mirror reflection in daylight. They and ε are means over polarisations. The film is free-standing and has that mean ε, and the sunlight is AM1.5G. The sphere is far smaller than the wavelength, and a value for a range is a mean over photon energy."], "values": {"unscreened_plasma_energy_of_free_electrons_eV": null, "polarisation_of_plasmon_and_onset": "none, as they are those of the mean ε", "lowest_plasmon_eV": null, "interband_onset_eV": null, "reflectance_percent": {"450 nm": 36, "550 nm": 32, "633 nm": 32, "650 nm": 32}, "permittivity_at_633_nm": {"ε1": 7.2, "ε2": 7.6}, "interband_ε2": {"0.5 eV": 30, "0.75 eV": 21, "1 eV": 15, "1.25 eV": 10, "1.5 eV": 7.4, "2 eV": 7.4, "3 eV": 10, "5 eV": 8.2}, "colour_CIELAB": {"L*": 64, "a*": 0, "b*": -4, "C*": 4}, "sunlight_absorbed_by_an_opaque_piece_percent": 63, "daylight_through_a_10_nm_film_percent": 46, "width_of_hyperbolic_range_eV": 0.0, "absorption_of_a_small_sphere_in_water_um2_per_um3": {"400 to 700 nm": 12, "700 to 1350 nm": 7.6}, "mean_interband_ε2_from_800_to_2500_nm": 16}, "structure": {"cell": {"a": 15.035, "b": 4.109, "c": 7.269, "beta": 118.51}, "sites": [["Sc", "4i", 0.248, 0, 0.2263], ["Zr", "2a", 0, 0, 0], ["Te", "4i", 0.1177, 0, 0.7788], ["Te", "4i", 0.3733, 0, 0.6983]], "relaxed_in": "r²SCAN+rVV10", "starting_structure": "a calculated one from the Alexandria database"}, "ground_state": {"method": "r²SCAN+rVV10", "program": "dft", "energy_above_hull_meV_per_atom": 30, "magnetic_order": "none"}, "notes_on_the_results": {"notes": ["In this method it is a semimetal, whose few free carriers depend on how the Fermi level is smeared. Their plasma energy comes out about 1.5 eV (1.6 perpendicular to the bc plane, 1.5 along b and 1.4 along c), which is too rough to count as a value, and the plasmon gets none either.", "Up to 8 eV, the mean ε₂ of the transitions between bands has local peaks of 30 at 0.5 eV and 10 at 3.1 eV. It is already over 1 at 0.3 eV, the lowest energy that is looked at, so no onset is given.", "At 633 nm, depending on the polarisation, the reflectance runs from 28 to 35%, a contrast of 6 points by the unrounded values.", "Between 0.5 and 5 eV, a small sphere of it in water absorbs with its most prominent peak at 1.41 eV, where its cross-section for each volume is 9.6 μm² per μm³ and ε is 0.44 + 9.6i for the polarisation that absorbs most. By 5 eV that cross-section has risen further, to 40. The sphere's plasmon needs ε₁ near −3.5 and a small ε₂.", "From 5.21 eV to 5.87 eV, ε₁ is negative for one polarisation and positive for another, and that is the widest of several such stretches. But to count as hyperbolic it has to be larger in size than ε₂ in both, and no such range is 0.05 eV wide. Within that stretch it comes nearest at 5.48 eV, where ε is −0.82 + 7.1i at 18° from a and 3.6 + 9.1i at 11° from c."]}, "run_times": {"this_property": ["r²SCAN+rVV10 single point with independent-particle optics (7 atoms, 288 k-points, 144-point k-mesh for the optics, 120 bands, k·p interpolation between the k-points): 85 s on 4 vCPUs (Intel Xeon)."]}}